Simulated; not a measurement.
{"formula": "Pu3BrCl7", "space_group": "P3m1", "property": "magnetic ordering temperature, exchange couplings and magnons", "method": {"name": "r²SCAN linear response, with a classical Monte Carlo", "program": "The DFT code and UppASD 6.0.2", "known_error": "Our tests had too few crystals with such spins to give its error, but a weak ferromagnet's temperature can be over ten times too high."}, "notes": ["These values belong to the calculated collinear order, which may well not be the real one, and another order would have others.", "The spins are turned slightly, with all the electrons free to relax, and the energy is mapped on E = −Σ J e·e over pairs of unit vectors, so a positive J favours parallel spins.", "The response is on a k-mesh of 144 points, with 232 empty bands and a smearing of 0.1 eV.", "The Curie–Weiss temperature is much rougher than an ordering temperature, and can have the wrong sign where couplings compete.", "The remaining notes are on the crystal's structure and ground state.", "A partly filled 5f shell has several states in r²SCAN, and a calculation can end in one that is up to 0.1 eV per atom above the lowest, with another gap and another ranking of the magnetic orders. In our tests, r²SCAN's volumes for metals with moments on plutonium ran from 6% too small to 10% too large. In our tests, r²SCAN put plutonium's dihalides, Pu₂Cl₅ and Pu₂Br₅ 50 to 150 meV per atom below mixtures of the metal and the trihalide. That is doubtful, since a study of the phase diagram of Pu and PuCl₃ found no lower chloride (Los Alamos report LADC-5728).", "The ground state's moments on plutonium are the spins alone, without the orbital moments that spin–orbit coupling brings. The real moments on plutonium, and their order, may be quite different, and in many such metals they vanish.", "Without a U, r²SCAN+rVV10 can turn an insulating oxide or halide with moments into a metal.", "r²SCAN+rVV10 can give a metal moments that are too large, or that the real one lacks, and can choose the wrong order."], "caution": "Some of these results are doubtful; see the notes after them.", "values": {"curie_temperature_K": null}, "structure": {"cell": {"a": 8.44, "c": 5.893}, "sites": [["Pu", "3d", 0.1682, 0.8318, 0], ["Br", "1a", 0, 0, 0.2831], ["Cl", "1b", "1/3", "2/3", 0.7487], ["Cl", "3d", 0.4867, 0.5133, 0.2457], ["Cl", "3d", 0.843, 0.157, 0.7678]], "relaxed_in": "r²SCAN+rVV10", "starting_structure": "a calculated one from the Alexandria database"}, "ground_state": {"method": "r²SCAN+rVV10", "program": "dft", "energy_above_hull_meV_per_atom": 126, "magnetic_order": "ferromagnetic", "kind_of_order_is_decided_in_this_method": false}, "notes_on_the_results": {"notes": ["Because of the f moments of Pu, none of the figures below is given as a value.", "An oxide or a halide without a gap is often a false metal, whose couplings can be far from the real crystal's.", "In this calculation it is a metal. Its spins are Pu 5.34 μB, with what they induce around them. Spin–orbit coupling is left out, and the functional describes the f moments of Pu badly, so what follows may be far from the truth.", "The chief couplings in meV, each with the first atom's number of such neighbours: Pu–Pu +7.16 (1.33 at 4.18 Å), +5.10 (0.667 at 4.18 Å), +6.37 (1.33 at 4.26 Å), +4.75 (0.667 at 4.26 Å), +0.02 (4 at 7.27 Å), +0.13 (1.33 at 8.44 Å), +0.08 (1.33 at 8.44 Å), +0.03 (3.33 at 8.44 Å).", "All of one atom's couplings add up to: Pu +25.3 meV. The model fades them out between 7 and 14 Å, and each sum is of the faded ones, though the chief couplings are given whole. Pairs that the crystal's symmetry relates have different couplings in this order, which no Heisenberg model on a rigid lattice would give. One cause may be that the order strains the cell, so that the pairs' lengths differ from those listed by up to 0.04 Å. The couplings are therefore averaged for all but the magnons, and then add up to: Pu +25.3 meV.", "In the model this order is stable against every small turn, so no spiral, canting or other order lies lower.", "In a classical Monte Carlo (UppASD) it orders at 49 K, against 98 K in mean field. In one direction its order has next to no stiffness, since its layers or chains are hardly coupled or since couplings cancel, and a lone layer or chain of such spins never quite orders. So the Monte Carlo's figure is only an estimate: the temperature at which the order spreads across the finite sample that was simulated, or across one of its layers. Whether and where the real crystal orders would depend on its anisotropy and on quantum fluctuations, which are left out. The Curie–Weiss temperature is +98 K.", "Magnons, by UppASD's linear spin-wave theory without anisotropy: their band is 15 meV wide, and the stiffness D of ħω = Dq² is 15 meV Å², the geometric mean of three principal values that run from 1.6 to 48. That is an exchange stiffness A of 0.26 pJ/m. The higher magnons would be broadened by the electrons' spin flips.", "The remaining notes are on the crystal's structure and ground state.", "The magnetic order is undecided, since the lowest states are too close to rank with confidence.", "A distortion to a lower symmetry strains the crystal by up to 1.0% and shifts atoms by up to 0.04 Å, which is averaged out in the structure that is given.", "The ground state's Fermi level lies less than 0.1 eV above a gap of about 0.6 eV, with 1 electron between them for every 11 atoms. DFT can miss strong correlation in the 5f bands of plutonium, so the real states at the Fermi level may be quite different."]}, "run_times": {"this_property": ["r²SCAN single point (22 atoms, 24 k-points, spin-polarised, light settings): 3.0 min on 16 vCPUs (Intel Xeon).", "r²SCAN single point with exchange couplings (22 atoms, 144 k-points, spin-polarised): 88 min on 32 vCPUs (Intel Xeon).", "UppASD, classical Heisenberg Monte Carlo temperature scan with the model's ground state and spin waves (6 spins and 286 couplings per cell, supercells of some thousands of spins): 24 s on 16 vCPUs (AMD EPYC).", "Together these used 48 vCPU-hours."]}}